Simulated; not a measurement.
{"film": "amorphous In–Ga–Zn oxide (In:Ga:Zn = 2:1:2)", "defect": "one added H", "method": "Plane-wave PAW DFT in VASP 6.6.1, with the potentials In_d, Ga_d_GW, Zn, O and H, at 450 eV, in a periodic amorphous cell of about 72 metal atoms, made self-consistent at the one k-point (¼, ¼, ¼). Each run begins with a rough one in PBEsol, which in a charged cell gives a BRMIX warning, as it starts from neutral atoms. Every run is a single point at a structure that r²SCAN relaxed in our DFT code, in a cell that a learned potential had quenched. A defect's structure is a minimum from a search about one site. It needn't be the lowest there, nor its charge the stable one. The cell has one defect for about 100 O, and a uniform background cancels any charge. Its O are matched to the perfect film's by the least movement, which also names any vacant site, and a distance from the defect is from the nearest of that site and its H. r²SCAN and LAK are meta-GGAs, and HSE06 is a screened hybrid. A shift is a core electron's binding energy, as XPS sees it, less its element's mean in the perfect cell. An initial-state shift has no hole, and is that of the depth of r²SCAN's 1s level, for the metals too. A shift with the hole comes from the cost in total energy of taking an electron from one atom's O 1s, In 3d, Ga 2p or Zn 2p shell and out of the cell, while the valence electrons relax, without spin, and the atoms and the other core electrons are held. That cost less the 1s level's depth is set against its mean over eight O, or two atoms of that metal, drawn at random from the perfect cell, and the difference is added to the initial-state shift. A defect's cell is aligned with the perfect one on the levels of the half of the atoms that lie furthest from the defect. The atoms described are any hydroxyl's O, the nearest metal to any H on metal and, where electrons are trapped, the nearby metal or pair of metals whose spheres gain most s electrons in r²SCAN. Beside an H, those must also match the metals that hold the electrons in our DFT code. If that leaves no O or no metal, the most changed one is added, which is that within 4 Å whose 1s level the defect moves most, up or down. In, Ga and Zn count as bonded to O within 2.65, 2.35 and 2.5 Å, and to H within 2.45, 2.2 and 2.25, and H to O within 1.3.", "film's_making": "The film is modelled by 7 cubic, periodic and stoichiometric cells of 161 atoms, with no surface and no hydrogen of their own. A learned potential cooled each from a melt, at 10 K/ps from 1,900 to 700 K, at no pressure. 1 more of this film's cells was dropped for beginning to crystallise. r²SCAN relaxed the cells to zero pressure, though a cube keeps a shear stress of about 1 GPa, and aged them: it put a vacancy (neutral, and +2) or a proton at each O, or a hydride beside each metal atom, relaxed, undid that and relaxed again, and kept any form that was over 0.04 eV lower with no O–O or metal–metal bond. A wider search can still find lower ones. A sputtered or ALD film isn't made so, and its structure may differ.", "known_errors": "An initial-state shift can have the wrong sign beside a defect: in our first 450 or so defects, r²SCAN's hole added 0.4 to 1.0 eV at a hydroxyl, and took 0.3 to 1.0 eV from a metal with trapped electrons, 0.2 ± 0.1 from a hydride's metal and 0.1 ± 0.2 from an O beside a vacancy. Beside a charged defect that was alone, with no free carriers, the shifts would be roughly 0.2 eV higher for each positive charge and lower for each negative one, which can be 100% of them, and that isn't added. The few drawn atoms leave the zero of the shifts with a hole unsure by about 0.04 eV, or 8% of a shift of 0.5 eV. In five defects' cells, a cutoff of 600 eV or four k-points moved r²SCAN's shifts by at most 0.01 eV, or 2% of their mean size. Between gases, such shifts were within about 5% of those of PySCF with all electrons, though each metal had only two or three gases. No larger cell was tried, and no second code has repeated a film.", "lab_check": "Against hydroxyls' measured O 1s shifts in eight crystalline hydroxides and oxyhydroxides, r²SCAN's were 14% (0.16 eV) off on average, mostly too small, which passes our bar of 25%. LAK's and HSE06's were 12% off. In amorphous InGaZnO₄, ZnGa₂O₄ and ZnAl₂O₄, seven separations of O 1s from a metal's line, less the same in that metal's own oxide, were 92% (0.23 eV) off in r²SCAN, which misses that bar, though the sources themselves scatter by 0.1 to 0.3 eV. The shifts of metal–metal bonds in GaSe and InSe had the right sign and were 33% too small, but are too few for a test. No shift at a vacancy or a hydride was checked.", "series": "XPS shifts: added H atoms in amorphous In–Ga–Zn oxide (In:Ga:Zn = 2:1:2)", "cell": {"name": "cell 5, site 114", "atoms_with_no_defect": "In28 Ga14 Zn28 O91", "side_Å": 12.76, "film's_density_g/cm³": 6.03}, "charge": "+1", "hydrogen_is": "a hydroxyl", "atoms_within_4_Å_of_the_defect_or_described_below,_by_their_numbers_in_this_cell,_xyz_in_Å": "H 161: 0.00 0.00 0.00; O 71: -0.72 0.70 -0.15; O 90: 1.12 -1.16 -0.07; In 11: 0.46 2.08 -1.54; Zn 67: -1.07 2.03 1.34; In 5: -2.61 -0.28 -0.48; Ga 28: 0.92 -1.97 1.59; O 76: 2.26 1.42 -0.74; O 83: -1.82 -2.25 -0.26; In 26: -0.04 -2.81 -1.11; O 114: -0.74 -2.04 2.45; In 13: 3.20 -0.58 -0.40; O 104: 0.60 0.75 -3.16; O 125: -1.02 0.98 3.01; O 149: -0.21 3.36 0.20; Ga 39: 2.75 2.15 0.88; O 136: -2.33 -0.38 -2.73; O 111: 2.23 -1.16 2.63; Ga 41: -0.67 -0.53 -3.55; O 91: 1.93 1.83 2.53; O 108: -3.32 -0.45 1.55; O 155: -1.43 2.69 -2.28; Ga 33: -1.04 -0.74 3.68; O 86: 0.82 -3.71 0.90; O 116: -0.11 -2.25 -3.22", "atoms": [{"line": "O 1s of atom 71", "is": "a hydroxyl's O", "neighbours_(and_how_many_O_each_metal_has)": "Zn at 2.03 Å (4 O), In at 2.15 Å (6 O), In at 2.29 Å (6 O); H at 1.011 Å", "from_the_defect_Å": 1.01, "in_the_perfect_film": "Zn at 1.90 Å (4 O), In at 2.04 Å (6 O), In at 2.08 Å (5 O)", "moved_from_there_Å": 0.19, "initial-state_shift_in_r²SCAN_eV": 0.64, "of_which_the_change_from_the_perfect_film_eV": 1.53, "shift_with_the_hole_eV": {"r²SCAN": 1.24, "LAK": 1.36, "HSE06": 1.25}}, {"line": "Zn 2p of atom 67", "is": "the most changed metal within 4 Å", "neighbours": "O at 1.95, 1.97, 2.03 and 2.07 Å; nearest metal Zn at 2.88 Å", "from_the_defect_Å": 2.66, "in_the_perfect_film": "O at 1.90, 1.99, 2.02 and 2.04 Å; nearest metal Zn at 2.93 Å", "moved_from_there_Å": 0.12, "initial-state_shift_in_r²SCAN_eV": 0.53, "of_which_the_change_from_the_perfect_film_eV": 0.5, "shift_with_the_hole_eV": {"r²SCAN": 0.63, "LAK": 0.66, "HSE06": 0.64}}], "other_atoms_within_4_Å": {"columns": "the atom (and its neighbours), its distance from the defect in Å, its initial-state shift in r²SCAN, and the change in that from the perfect film, in eV", "rows": ["O 90 (In2Ga) 1.61 -0.02 0.33", "In 11 (6 O, was 5 O) 2.63 -0.07 0.34", "In 5 (6 O) 2.67 -0.31 0.34", "Ga 28 (4 O) 2.69 0.12 0.02", "O 76 (In2Ga) 2.77 -0.16 0.09", "O 83 (In3Zn) 2.91 -0.14 0.01", "In 26 (6 O, was 5 O) 3.02 0.07 -0.04", "O 114 (Ga2Zn) 3.27 0.31 0.03", "In 13 (5 O) 3.28 0.63 0.19", "O 104 (InGaZn) 3.30 -0.09 0.06", "O 125 (InGaZn2) 3.32 0.34 0.13", "O 149 (In2Zn2) 3.37 0.31 0.27", "Ga 39 (4 O) 3.60 -0.05 0.01", "O 136 (In2GaZn) 3.61 0.09 0.07", "O 111 (InGa2) 3.64 0.23 -0.01", "Ga 41 (4 O) 3.65 0.15 0.02", "O 91 (InGaZn) 3.67 -0.23 0.04", "O 108 (In3) 3.69 -0.40 0.09", "O 155 (InZn3) 3.81 -0.22 0.21", "Ga 33 (4 O) 3.90 0.14 0.01", "O 86 (In2GaZn) 3.91 -0.07 0.12", "O 116 (In2Ga) 3.93 0.05 -0.03"]}, "initial-state_shifts_in_r²SCAN_of_the_cell's_90_O_other_than_a_hydroxyl's": {"mean_change_from_the_perfect_film_of_the_14_within_4_Å_eV": 0.1, "greatest_eV": {"here": 1.12, "at_the_same_sites_in_the_perfect_film": 1.16}, "number_over_+0.8_eV": {"here": 4, "at_the_same_sites_in_the_perfect_film": 4}}, "rough_addition_to_the_shifts_beside_the_defect_if_it_were_alone,_with_no_background_or_free_carriers,_as_a_point_charge_in_the_film's_calculated_static_permittivity_eV": 0.2, "mean_seconds_for_one_hole_on_16_vCPUs,_with_the_last_two_starting_from_r²SCAN's_orbitals": {"the start in PBEsol": 302, "r²SCAN": 476, "LAK": 648, "HSE06": 2628}, "run_times": ["r²SCAN ground state, with core levels and field gradients, in VASP, 2 runs (161 to 162 atoms): 564 to 652 s each on 16 vCPUs (AMD EPYC).", "single points with a core hole in r²SCAN, then LAK, then HSE06, in VASP, 2 runs (162 atoms): 3,725 to 4,390 s each on 16 vCPUs (AMD EPYC, Intel Xeon).", "LAK ground state, with core levels and field gradients, in VASP (162 atoms): 783 s on 16 vCPUs (AMD EPYC).", "HSE06 ground state, with core levels and field gradients, in VASP (162 atoms): 2,828 s on 16 vCPUs (AMD EPYC)."]}